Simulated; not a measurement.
{"material": "NiSb₃ with Pt on 3 of 8 Ni sites and Pb on 12 of 24 Sb sites", "family": "alloyed compounds of solder joints and wire bonds", "design": {"compound": "NiSb3", "pad_additive": "Pt", "pad_percent": 40, "solder_additive": "Pb", "solder_percent": 50}, "formula": "Ni5Pt3Sb12Pb12", "started_from": "a structure of the plain compound from a list of calculated crystals, which a learned potential may have relaxed", "space_group_of_that_start": "Im-3", "method": "r²SCAN, at 0 K, with the cell and atoms relaxed and without spin–orbit coupling", "check_against_measurements": {"summary": "For plain compounds the change of volume passed its check against diffraction, where differences between two missed by 1.6 percentage points (root mean square, 106 crystals), or 2.1 for those of Fe and Co (19). So did an additive's effect on it in alloys without Fe or Co, missing by 0.8 in 10 series. The heat was compared with calorimetry on 52 crystals, and on 11 additions, whose effects it missed by 3.7 kJ for each mole of atoms, against a bar of 2.5, and the energy above rivals is unchecked.", "properties": {"change of volume": {"bar": "missed, with an error in an additive's effect of 1.01 percentage points in alloys with Fe or Co, the only ones that missed, against a bar of 1 and 1.7 for predicting no change", "least_change_taken_as_resolved": "2.2 percentage points"}, "heat of reaction": {"bar": "missed, with an error in a change of 11 kJ for each mole of atoms, against a bar of 8 and 27 for predicting no change", "least_change_taken_as_resolved": "11.1 kJ/mol of atoms"}}}, "warnings": "The compound is in the lowest of the ordered structures that were tried, which isn't always the one that is known, and it may form only when hot or under pressure. Most measured compounds of Cu, Ni, Fe and Co give out more heat than is calculated, so a positive heat needn't mean that one doesn't form. The rivals are the elements and a list of binary compounds, calculated in the same way, with no solid solutions or ternary compounds. Phonons aren't tested.", "volume_change_on_forming_from_the_solid_elements_percent": -0.92, "heat_of_formation_kJ_per_mole_of_atoms": -12.7, "energy_above_its_rivals_kJ_per_mole_of_atoms": 9.61, "rivals_lowest_mixture_by_shares_of_the_atoms": {"Pb": 0.375, "NiSb": 0.25, "NiSb2": 0.094, "PtSb2": 0.281}, "largest_move_of_an_atom_on_relaxing_angstrom": 0.21, "largest_strain_of_the_cells_shape_percent": 0.5, "passes_the_test_of_stability": false, "test_of_stability": "On relaxing, no atom moves by over 0.6 Å and the cell's shape strains by at most 12%. The crystal also lies at most 5 kJ for each mole of atoms above its rivals, or, if the compound without additives already lies above its own rivals, at most 5 kJ more than that.", "volume_cubic_angstrom_per_atom": 26.366, "density_g_per_cm3": 9.499, "structure_before_relaxing": {"cell_angstrom": [[9.4458, 0.0, 0.0], [0.0, 9.4458, 0.0], [0.0, 0.0, 9.4458]], "symbols": ["Ni", "Ni", "Ni", "Ni", "Pb", "Sb", "Pb", "Sb", "Pb", "Sb", "Pb", "Sb", "Sb", "Pb", "Sb", "Pb", "Pt", "Pt", "Pt", "Ni", "Pb", "Sb", "Pb", "Sb", "Sb", "Pb", "Sb", "Pb", "Sb", "Pb", "Sb", "Pb"], "fractional_positions": [[0.25, 0.75, 0.75], [0.75, 0.25, 0.75], [0.25, 0.25, 0.25], [0.25, 0.25, 0.75], [0.66173, 0.15949, 0.0], [0.83827, 0.34051, 0.5], [0.16173, 0.34051, 0.5], [0.33827, 0.15949, 0.0], [-0.0, 0.66173, 0.84051], [0.5, 0.83827, 0.65949], [0.5, 0.16173, 0.65949], [-0.0, 0.33827, 0.84051], [0.15949, 0.0, 0.33827], [0.34051, 0.5, 0.16173], [0.34051, 0.5, 0.83827], [0.15949, 0.0, 0.66173], [0.75, 0.25, 0.25], [0.25, 0.75, 0.25], [0.75, 0.75, 0.75], [0.75, 0.75, 0.25], [0.16173, 0.65949, 0.5], [0.33827, 0.84051, 0.0], [0.66173, 0.84051, 0.0], [0.83827, 0.65949, 0.5], [0.5, 0.16173, 0.34051], [0.0, 0.33827, 0.15949], [0.0, 0.66173, 0.15949], [0.5, 0.83827, 0.34051], [0.65949, 0.5, 0.83827], [0.84051, 0.0, 0.66173], [0.84051, 0.0, 0.33827], [0.65949, 0.5, 0.16173]]}, "structure_after_relaxing": {"cell_angstrom": [[9.4295, 0.0089, 0.0086], [0.0089, 9.4292, -0.0156], [0.0085, -0.0156, 9.4894]], "symbols": ["Ni", "Ni", "Ni", "Ni", "Pb", "Sb", "Pb", "Sb", "Pb", "Sb", "Pb", "Sb", "Sb", "Pb", "Sb", "Pb", "Pt", "Pt", "Pt", "Ni", "Pb", "Sb", "Pb", "Sb", "Sb", "Pb", "Sb", "Pb", "Sb", "Pb", "Sb", "Pb"], "fractional_positions": [[0.26326, 0.74429, 0.75898], [0.75327, 0.26569, 0.74197], [0.25346, 0.23443, 0.23966], [0.24852, 0.25354, 0.76042], [0.6669, 0.16812, -0.00992], [0.84314, 0.34743, 0.50398], [0.17402, 0.32813, 0.49853], [0.3368, 0.1555, -0.00476], [0.00535, 0.66101, 0.83927], [0.49053, 0.83776, 0.65579], [0.4985, 0.17577, 0.65391], [-0.00015, 0.33285, 0.83222], [0.1492, 0.00934, 0.34223], [0.3295, 0.49333, 0.16219], [0.33959, 0.49683, 0.83442], [0.16483, -0.00087, 0.68275], [0.74773, 0.24693, 0.25939], [0.23787, 0.76321, 0.23962], [0.73795, 0.73661, 0.74088], [0.76295, 0.75443, 0.2592], [0.17032, 0.66614, 0.50619], [0.3415, 0.84608, -0.00612], [0.6705, 0.83588, 0.00715], [0.8416, 0.65414, 0.49423], [0.49144, 0.16228, 0.33717], [0.00575, 0.32855, 0.14938], [-0.00915, 0.66211, 0.15475], [0.50449, 0.8376, 0.34043], [0.64805, 0.49196, 0.84278], [0.83002, 0.00601, 0.66572], [0.84347, -0.00471, 0.34129], [0.65879, 0.50965, 0.1763]]}, "additives_sites": "One ordered arrangement, the lowest that the learned potential PET-MAD found on relaxing candidates. It also gave the starting volume.", "run_times": ["search of arrangements with the learned potential PET-MAD (32 atoms): 343 s on 16 vCPUs (AMD EPYC).", "r²SCAN relaxation of the cell (32 atoms): 1,224 s on 16 vCPUs (AMD EPYC).", "r²SCAN relaxation of the cell (32 atoms): 1,500 s on 60 vCPUs (AMD EPYC).", "r²SCAN bands in the DFT code (32 atoms): 258 s on 60 vCPUs (AMD EPYC)."]}